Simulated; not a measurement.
{"material": "amorphous Nb₀.₈Y₀.₂O₂.₃ on GaN", "family": "amorphous insulators on GaN and silicon carbide", "design": {"channel": "GaN", "host": "Nb", "guest": "Y", "share": 0.2, "nitrogen": 0}, "what": "one periodic stack of amorphous Nb₀.₈Y₀.₂O₂.₃ and GaN(0001), with two interfaces", "formula": "Ga120Nb24Y6H18N120O78", "method": "Quenched from the melt with the learned potential PET-MAD, and partly relaxed in r²SCAN with the channel's inner planes held. The barriers use this stack's line-up, HSE06 edges for the channel, and dielectric-dependent PBE0 edges for the vibrating glass. The channel is two mirrored halves, whose backs are capped with hydrogen and face each other across a gap.", "check_against_measurements": {"summary": "Barriers for holes were compared with 18 photoemission values from three groups, mostly of simple oxides on GaN. A change of insulator within one group's values was 0.63 eV off, against 1.03 eV for predicting no change, but among the metal oxides alone it was hardly better than predicting no change. Barriers for electrons failed the same check (1.6 eV off, no better than no change), and oxynitrides, the interface's own dipole and the other properties are unchecked.", "properties": {"barrier for holes": {"bar": "missed, with an error in a change of 0.63 eV, where 0.5 was allowed and predicting no change gives 1.03", "least_change_taken_as_resolved": "0.65 eV"}}, "failed": {"barrier for electrons": "an error in a change of 1.63 eV, against a bar of 0.50 and 1.60 for predicting no change"}}, "known_limit": "Against 12 measured cases on GaN and SiC, ten of this method's conduction edges were within about 0.8 eV, as often high as low. MgO's was about 3 eV too low, and that of an oxide of Al and Ti 1.5 eV too high. So a change in the barrier for electrons between insulators was no better than predicting none.", "caveats": ["By our own rule, a cell is partly crystallised if its cations' strongest Bragg peak is over half a perfect crystal's. Glassy ones have 0.15 to 0.4 of it, and some lie between.", "The hybrid's gaps of these glasses can miss those of real films by about 2 eV either way. Silica's is 9.9 eV against a measured 8.9 (Afanas'ev and Stesmans, 2000), and MgO's barriers on GaN are 2.3 eV for holes and 0.1 for electrons, against a measured 1.2 and 2.8 (Supardan and colleagues, 2019)."], "quench_ps": 13.8, "partly_crystallised": false, "strongest_bragg_peak_of_the_cations": 0.265, "barriers_ev": {"electrons": 1.101, "holes": 1.048}, "r2scan_gap_at_one_k_point_ev": 1.699, "largest_force_left_ev_angstrom": 0.107, "structure_from_learned_potential": {"lattice_angstrom": [[9.567, 5.524, 0.0], [-9.567, 5.524, 0.0], [0.0, 0.0, 47.91]], "sites_fractional": [["Ga", 0.9962, 0.4991, 0.5851], ["Ga", 0.1695, 0.8398, 0.5881], ["Ga", 0.0058, 0.005, 0.588], ["Ga", 0.1655, 0.3324, 0.5848], ["Ga", 0.3354, 0.6698, 0.579], ["Ga", 0.3365, 0.1706, 0.5858], ["Ga", 0.5076, 0.5037, 0.5879], ["Ga", 0.668, 0.8367, 0.5845], ["Ga", 0.4995, 0.0019, 0.5838], ["Ga", 0.6702, 0.3391, 0.5863], ["Ga", 0.8356, 0.6744, 0.5877], ["Ga", 0.8345, 0.1705, 0.5863], ["N", 0.167, 0.6696, 0.5735], ["N", 0.3328, 0.0021, 0.5718], ["N", 0.1714, 0.1711, 0.5721], ["N", 0.3373, 0.5017, 0.5737], ["N", 0.5014, 0.8354, 0.5705], ["N", 0.5014, 0.3383, 0.5725], ["N", 0.6676, 0.6693, 0.5723], ["N", 0.8366, 0.0035, 0.5732], ["N", 0.6679, 0.1695, 0.5723], ["N", 0.8365, 0.5091, 0.5722], ["N", 0.0035, 0.8363, 0.573], ["N", 0.0005, 0.3346, 0.5713], ["Ga", 0.1646, 0.6675, 0.5313], ["Ga", 0.3324, 0.0001, 0.5315], ["Ga", 0.1671, 0.1661, 0.5317], ["Ga", 0.3344, 0.4983, 0.5313], ["Ga", 0.5018, 0.835, 0.53], ["Ga", 0.5002, 0.3338, 0.532], ["Ga", 0.6672, 0.6663, 0.5318], ["Ga", 0.835, 0.001, 0.5321], ["Ga", 0.6676, 0.1678, 0.5317], ["Ga", 0.8332, 0.5017, 0.5318], ["Ga", 0.0001, 0.8335, 0.5325], ["Ga", 0.9995, 0.333, 0.5312], ["N", 0.0, 0.5, 0.5181], ["N", 0.1667, 0.8333, 0.5181], ["N", 0.0, 0.0, 0.5181], ["N", 0.1667, 0.3333, 0.5181], ["N", 0.3333, 0.6667, 0.5181], ["N", 0.3333, 0.1667, 0.5181], ["N", 0.5, 0.5, 0.5181], ["N", 0.6667, 0.8333, 0.5181], ["N", 0.5, 0.0, 0.5181], ["N", 0.6667, 0.3333, 0.5181], ["N", 0.8333, 0.6667, 0.5181], ["N", 0.8333, 0.1667, 0.5181], ["Ga", 0.0, 0.5, 0.4772], ["Ga", 0.1667, 0.8333, 0.4772], ["Ga", 0.0, 0.0, 0.4772], ["Ga", 0.1667, 0.3333, 0.4772], ["Ga", 0.3333, 0.6667, 0.4772], ["Ga", 0.3333, 0.1667, 0.4772], ["Ga", 0.5, 0.5, 0.4772], ["Ga", 0.6667, 0.8333, 0.4772], ["Ga", 0.5, 0.0, 0.4772], ["Ga", 0.6667, 0.3333, 0.4772], ["Ga", 0.8333, 0.6667, 0.4772], ["Ga", 0.8333, 0.1667, 0.4772], ["N", 0.1667, 0.6667, 0.4638], ["N", 0.3333, 1.0, 0.4638], ["N", 0.1667, 0.1667, 0.4638], ["N", 0.3333, 0.5, 0.4638], ["N", 0.5, 0.8333, 0.4638], ["N", 0.5, 0.3333, 0.4638], ["N", 0.6667, 0.6667, 0.4638], ["N", 0.8333, 1.0, 0.4638], ["N", 0.6667, 0.1667, 0.4638], ["N", 0.8333, 0.5, 0.4638], ["N", 0.0, 0.8333, 0.4638], ["N", 1.0, 0.3333, 0.4638], ["Ga", 0.1667, 0.6667, 0.423], ["Ga", 0.3333, 1.0, 0.423], ["Ga", 0.1667, 0.1667, 0.423], ["Ga", 0.3333, 0.5, 0.423], ["Ga", 0.5, 0.8333, 0.423], ["Ga", 0.5, 0.3333, 0.423], ["Ga", 0.6667, 0.6667, 0.423], ["Ga", 0.8333, 1.0, 0.423], ["Ga", 0.6667, 0.1667, 0.423], ["Ga", 0.8333, 0.5, 0.423], ["Ga", 0.0, 0.8333, 0.423], ["Ga", 1.0, 0.3333, 0.423], ["N", 0.0, 0.5, 0.4096], ["N", 0.1667, 0.8333, 0.4096], ["N", 0.0, 0.0, 0.4096], ["N", 0.1667, 0.3333, 0.4096], ["N", 0.3333, 0.6667, 0.4096], ["N", 0.3333, 0.1667, 0.4096], ["N", 0.5, 0.5, 0.4096], ["N", 0.6667, 0.8333, 0.4096], ["N", 0.5, 0.0, 0.4096], ["N", 0.6667, 0.3333, 0.4096], ["N", 0.8333, 0.6667, 0.4096], ["N", 0.8333, 0.1667, 0.4096], ["Ga", 0.0, 0.5, 0.3688], ["Ga", 0.1667, 0.8333, 0.3688], ["Ga", 0.0, 0.0, 0.3688], ["Ga", 0.1667, 0.3333, 0.3688], ["Ga", 0.3333, 0.6667, 0.3688], ["Ga", 0.3333, 0.1667, 0.3688], ["Ga", 0.5, 0.5, 0.3688], ["Ga", 0.6667, 0.8333, 0.3688], ["Ga", 0.5, 0.0, 0.3688], ["Ga", 0.6667, 0.3333, 0.3688], ["Ga", 0.8333, 0.6667, 0.3688], ["Ga", 0.8333, 0.1667, 0.3688], ["N", 0.1667, 0.6667, 0.3554], ["N", 0.3333, 1.0, 0.3554], ["N", 0.1667, 0.1667, 0.3554], ["N", 0.3333, 0.5, 0.3554], ["N", 0.5, 0.8333, 0.3554], ["N", 0.5, 0.3333, 0.3554], ["N", 0.6667, 0.6667, 0.3554], ["N", 0.8333, 1.0, 0.3554], ["N", 0.6667, 0.1667, 0.3554], ["N", 0.8333, 0.5, 0.3554], ["N", 0.0, 0.8333, 0.3554], ["N", 1.0, 0.3333, 0.3554], ["H", 0.3333, 1.0, 0.3341], ["H", 0.1667, 0.1667, 0.3341], ["H", 0.3333, 0.5, 0.3341], ["H", 0.5, 0.8333, 0.3341], ["H", 0.6667, 0.6667, 0.3341], ["H", 0.6667, 0.1667, 0.3341], ["H", 0.8333, 0.5, 0.3341], ["H", 0.0, 0.8333, 0.3341], ["H", 1.0, 0.3333, 0.3341], ["Ga", 0.0078, 0.5064, 0.9989], ["Ga", 0.1711, 0.8333, 0.0002], ["Ga", 0.0006, 0.0008, 0.0002], ["Ga", 0.1704, 0.3337, 0.0001], ["Ga", 0.3357, 0.6682, 0.0007], ["Ga", 0.3323, 0.1644, 0.002], ["Ga", 0.4995, 0.5007, 0.0016], ["Ga", 0.6677, 0.836, 0.0012], ["Ga", 0.5023, 0.0042, 0.0007], ["Ga", 0.6689, 0.3375, 0.0021], ["Ga", 0.8349, 0.668, 0.9993], ["Ga", 0.8324, 0.1683, 0.9996], ["N", 0.1702, 0.669, 0.0144], ["N", 0.3349, 0.9996, 0.0143], ["N", 0.1659, 0.1662, 0.0143], ["N", 0.3332, 0.5004, 0.0138], ["N", 0.5019, 0.8372, 0.0133], ["N", 0.4993, 0.3334, 0.0136], ["N", 0.6688, 0.6684, 0.0141], ["N", 0.8352, 0.0032, 0.0129], ["N", 0.6682, 0.1696, 0.0142], ["N", 0.8389, 0.504, 0.0128], ["N", 0.0027, 0.8343, 0.0122], ["N", 0.002, 0.3349, 0.0117], ["Ga", 0.1671, 0.667, 0.0545], ["Ga", 0.3334, 0.9994, 0.0546], ["Ga", 0.1664, 0.1667, 0.0546], ["Ga", 0.3331, 0.5, 0.0544], ["Ga", 0.5001, 0.8339, 0.0542], ["Ga", 0.4998, 0.3333, 0.0546], ["Ga", 0.6674, 0.667, 0.0544], ["Ga", 0.8339, 0.0007, 0.0541], ["Ga", 0.6669, 0.1666, 0.0546], ["Ga", 0.8351, 0.5013, 0.054], ["Ga", 0.0005, 0.8334, 0.0537], ["Ga", 0.0003, 0.3338, 0.0534], ["N", 0.0, 0.5, 0.0676], ["N", 0.1667, 0.8333, 0.0676], ["N", 0.0, 0.0, 0.0676], ["N", 0.1667, 0.3333, 0.0676], ["N", 0.3333, 0.6667, 0.0676], ["N", 0.3333, 0.1667, 0.0676], ["N", 0.5, 0.5, 0.0676], ["N", 0.6667, 0.8333, 0.0676], ["N", 0.5, 0.0, 0.0676], ["N", 0.6667, 0.3333, 0.0676], ["N", 0.8333, 0.6667, 0.0676], ["N", 0.8333, 0.1667, 0.0676], ["Ga", 0.0, 0.5, 0.1084], ["Ga", 0.1667, 0.8333, 0.1084], ["Ga", 0.0, 0.0, 0.1084], ["Ga", 0.1667, 0.3333, 0.1084], ["Ga", 0.3333, 0.6667, 0.1084], ["Ga", 0.3333, 0.1667, 0.1084], ["Ga", 0.5, 0.5, 0.1084], ["Ga", 0.6667, 0.8333, 0.1084], ["Ga", 0.5, 0.0, 0.1084], ["Ga", 0.6667, 0.3333, 0.1084], ["Ga", 0.8333, 0.6667, 0.1084], ["Ga", 0.8333, 0.1667, 0.1084], ["N", 0.1667, 0.6667, 0.1218], ["N", 0.3333, 1.0, 0.1218], ["N", 0.1667, 0.1667, 0.1218], ["N", 0.3333, 0.5, 0.1218], ["N", 0.5, 0.8333, 0.1218], ["N", 0.5, 0.3333, 0.1218], ["N", 0.6667, 0.6667, 0.1218], ["N", 0.8333, 1.0, 0.1218], ["N", 0.6667, 0.1667, 0.1218], ["N", 0.8333, 0.5, 0.1218], ["N", 0.0, 0.8333, 0.1218], ["N", 1.0, 0.3333, 0.1218], ["Ga", 0.1667, 0.6667, 0.1626], ["Ga", 0.3333, 1.0, 0.1626], ["Ga", 0.1667, 0.1667, 0.1626], ["Ga", 0.3333, 0.5, 0.1626], ["Ga", 0.5, 0.8333, 0.1626], ["Ga", 0.5, 0.3333, 0.1626], ["Ga", 0.6667, 0.6667, 0.1626], ["Ga", 0.8333, 1.0, 0.1626], ["Ga", 0.6667, 0.1667, 0.1626], ["Ga", 0.8333, 0.5, 0.1626], ["Ga", 0.0, 0.8333, 0.1626], ["Ga", 1.0, 0.3333, 0.1626], ["N", 0.0, 0.5, 0.176], ["N", 0.1667, 0.8333, 0.176], ["N", 0.0, 0.0, 0.176], ["N", 0.1667, 0.3333, 0.176], ["N", 0.3333, 0.6667, 0.176], ["N", 0.3333, 0.1667, 0.176], ["N", 0.5, 0.5, 0.176], ["N", 0.6667, 0.8333, 0.176], ["N", 0.5, 0.0, 0.176], ["N", 0.6667, 0.3333, 0.176], ["N", 0.8333, 0.6667, 0.176], ["N", 0.8333, 0.1667, 0.176], ["Ga", 0.0, 0.5, 0.2168], ["Ga", 0.1667, 0.8333, 0.2168], ["Ga", 0.0, 0.0, 0.2168], ["Ga", 0.1667, 0.3333, 0.2168], ["Ga", 0.3333, 0.6667, 0.2168], ["Ga", 0.3333, 0.1667, 0.2168], ["Ga", 0.5, 0.5, 0.2168], ["Ga", 0.6667, 0.8333, 0.2168], ["Ga", 0.5, 0.0, 0.2168], ["Ga", 0.6667, 0.3333, 0.2168], ["Ga", 0.8333, 0.6667, 0.2168], ["Ga", 0.8333, 0.1667, 0.2168], ["N", 0.1667, 0.6667, 0.2302], ["N", 0.3333, 1.0, 0.2302], ["N", 0.1667, 0.1667, 0.2302], ["N", 0.3333, 0.5, 0.2302], ["N", 0.5, 0.8333, 0.2302], ["N", 0.5, 0.3333, 0.2302], ["N", 0.6667, 0.6667, 0.2302], ["N", 0.8333, 1.0, 0.2302], ["N", 0.6667, 0.1667, 0.2302], ["N", 0.8333, 0.5, 0.2302], ["N", 0.0, 0.8333, 0.2302], ["N", 1.0, 0.3333, 0.2302], ["H", 0.3333, 1.0, 0.2515], ["H", 0.1667, 0.1667, 0.2515], ["H", 0.3333, 0.5, 0.2515], ["H", 0.5, 0.8333, 0.2515], ["H", 0.6667, 0.6667, 0.2515], ["H", 0.6667, 0.1667, 0.2515], ["H", 0.8333, 0.5, 0.2515], ["H", 0.0, 0.8333, 0.2515], ["H", 1.0, 0.3333, 0.2515], ["O", 0.6335, 0.9572, 0.7565], ["O", 0.3036, 0.1287, 0.964], ["O", 0.0089, 0.4137, 0.7155], ["Nb", 0.0174, 0.3448, 0.6439], ["O", 0.799, 0.3163, 0.9113], ["O", 0.8882, 0.5206, 0.8582], ["O", 0.3709, 0.1694, 0.6239], ["O", 0.6738, 0.342, 0.9631], ["O", 0.8302, 0.7213, 0.625], ["O", 0.2439, 0.3839, 0.7373], ["O", 0.6726, 0.9584, 0.8385], ["Nb", 0.8808, 0.0117, 0.6972], ["O", 0.7855, 0.3512, 0.6809], ["O", 0.5639, 0.702, 0.679], ["Y", 0.1959, 0.9581, 0.7206], ["O", 0.3154, 0.886, 0.7501], ["Nb", 0.6034, 0.557, 0.7984], ["Nb", 0.4327, 0.5647, 0.888], ["O", 0.5339, 0.5327, 0.6271], ["O", 0.0232, 0.8546, 0.7523], ["O", 0.1876, 0.8559, 0.6266], ["O", 0.6849, 0.3673, 0.6225], ["Nb", 0.533, 0.7648, 0.8225], ["O", 0.3345, 0.6674, 0.9625], ["Y", 0.6159, 0.3667, 0.6611], ["Nb", 0.1441, 0.2548, 0.869], ["O", 0.5891, 0.4622, 0.8292], ["O", 0.0022, 0.3367, 0.7707], ["O", 0.2043, 0.833, 0.9617], ["Nb", 0.6567, 0.6695, 0.946], ["O", 0.3161, 0.5851, 0.911], ["O", 0.503, 0.4138, 0.7706], ["Nb", 0.788, 0.1213, 0.7645], ["O", 0.5264, 0.616, 0.7342], ["O", 0.6925, 0.0372, 0.696], ["Y", 0.6587, 0.0172, 0.6498], ["O", 0.7926, 0.611, 0.7364], ["O", 0.3275, 0.1821, 0.7334], ["Nb", 0.2624, 0.7693, 0.7803], ["O", 0.0985, 0.1889, 0.9068], ["Nb", 0.8308, 0.2603, 0.7064], ["O", 0.8979, 0.1259, 0.7318], ["Y", 0.5284, 0.8207, 0.717], ["O", 0.9998, 0.1538, 0.8445], ["O", 0.4415, 0.581, 0.8088], ["O", 0.7958, 0.1669, 0.9614], ["Nb", 0.3648, 0.0254, 0.6452], ["O", 0.8249, 0.2627, 0.8532], ["O", 0.8386, 0.1785, 0.6251], ["O", 0.6328, 0.8269, 0.6227], ["O", 0.011, 0.0178, 0.9608], ["O", 0.8147, 0.6722, 0.9607], ["Nb", 0.8203, 0.1243, 0.8278], ["O", 0.6647, 0.8238, 0.9626], ["O", 0.1468, 0.5048, 0.6658], ["Nb", 0.1272, 0.4613, 0.7479], ["O", 0.4165, 0.8296, 0.8068], ["O", 0.1469, 0.3296, 0.6233], ["O", 0.3094, 0.8403, 0.9164], ["O", 0.5301, 0.4233, 0.7045], ["Nb", 0.1594, 0.1544, 0.9418], ["Nb", 0.6592, 0.6992, 0.6464], ["Nb", 0.2226, 0.6794, 0.6854], ["O", 0.814, 0.912, 0.6631], ["O", 0.5063, 0.0394, 0.9618], ["O", 0.7438, 0.2055, 0.8011], ["O", 0.1076, 0.7503, 0.6931], ["O", 0.259, 0.6016, 0.774], ["O", 0.6166, 0.6628, 0.9079], ["O", 0.7392, 0.6149, 0.6744], ["Nb", 0.4299, 0.2256, 0.8859], ["O", 0.5125, 0.5174, 0.9632], ["Nb", 0.683, 0.2145, 0.941], ["O", 0.0455, 0.0223, 0.6242], ["Nb", 0.947, 0.6787, 0.7652], ["O", 0.5348, 0.1329, 0.6642], ["O", 0.0619, 0.5751, 0.9072], ["Nb", 0.6761, 0.6353, 0.7119], ["O", 0.7434, 0.2444, 0.7407], ["O", 0.1018, 0.7495, 0.7965], ["O", 0.2569, 0.076, 0.9151], ["O", 0.5106, 0.1436, 0.9155], ["Nb", 0.4061, 0.3694, 0.736], ["Nb", 0.2007, 0.6576, 0.9374], ["O", 0.0729, 0.3806, 0.876], ["O", 0.7555, 0.8386, 0.717], ["Nb", 0.3413, 0.993, 0.9374], ["O", 0.4807, 0.9678, 0.6213], ["O", 0.8729, 0.0716, 0.7937], ["O", 0.266, 0.1719, 0.8648], ["O", 0.9863, 0.4665, 0.6227], ["O", 0.0525, 0.5448, 0.9617], ["O", 0.2916, 0.6519, 0.7181], ["O", 0.5613, 0.255, 0.8608], ["O", 0.0546, 0.61, 0.7511], ["O", 0.393, 0.8342, 0.675], ["O", 0.7925, 0.5692, 0.7927], ["Y", 0.7344, 0.3757, 0.8283], ["Y", 0.0199, 0.8772, 0.6533], ["O", 0.2482, 0.0082, 0.6745], ["O", 0.0331, 0.9885, 0.6979], ["O", 0.6886, 0.7597, 0.8061], ["O", 0.1928, 0.31, 0.962], ["O", 0.312, 0.4283, 0.8617], ["Nb", 0.9372, 0.4292, 0.8832], ["O", 0.4938, 0.7072, 0.8606], ["O", 0.9417, 0.2051, 0.6771], ["O", 0.4562, 0.3911, 0.9002]]}, "structure_after_r2scan": {"lattice_angstrom": [[9.567, 5.524, 0.0], [-9.567, 5.524, 0.0], [0.0, 0.0, 47.91]], "sites_fractional": [["Ga", 0.994, 0.4962, 0.5854], ["Ga", 0.1678, 0.8378, 0.5874], ["Ga", 0.0038, 0.0021, 0.588], ["Ga", 0.1618, 0.3301, 0.5852], ["Ga", 0.3338, 0.6683, 0.5796], ["Ga", 0.3344, 0.1694, 0.5851], ["Ga", 0.5044, 0.5019, 0.587], ["Ga", 0.6664, 0.8345, 0.5849], ["Ga", 0.4972, 0.9995, 0.5839], ["Ga", 0.6668, 0.3373, 0.5865], ["Ga", 0.8333, 0.6715, 0.587], ["Ga", 0.8326, 0.1678, 0.5866], ["N", 0.1649, 0.667, 0.5734], ["N", 0.3316, 0.0008, 0.5715], ["N", 0.1685, 0.1693, 0.5721], ["N", 0.3335, 0.4994, 0.5736], ["N", 0.5, 0.8337, 0.5708], ["N", 0.4993, 0.3368, 0.5721], ["N", 0.6661, 0.6682, 0.572], ["N", 0.8347, 0.0014, 0.5732], ["N", 0.666, 0.168, 0.5726], ["N", 0.834, 0.5057, 0.5724], ["N", 0.0016, 0.834, 0.5727], ["N", 0.9977, 0.3324, 0.5714], ["Ga", 0.1644, 0.6671, 0.5315], ["Ga", 0.3325, 0.0001, 0.5314], ["Ga", 0.1666, 0.1661, 0.5318], ["Ga", 0.3337, 0.498, 0.5314], ["Ga", 0.5017, 0.8348, 0.5303], ["Ga", 0.5001, 0.3337, 0.5318], ["Ga", 0.6672, 0.6666, 0.5317], ["Ga", 0.8346, 0.0009, 0.5323], ["Ga", 0.6674, 0.1678, 0.5319], ["Ga", 0.8329, 0.5013, 0.532], ["Ga", 0.9999, 0.8334, 0.5323], ["Ga", 0.9992, 0.3327, 0.5313], ["N", 0.0, 0.5, 0.5181], ["N", 0.1667, 0.8333, 0.5181], ["N", 0.0, 0.0, 0.5181], ["N", 0.1667, 0.3333, 0.5181], ["N", 0.3333, 0.6667, 0.5181], ["N", 0.3333, 0.1667, 0.5181], ["N", 0.5, 0.5, 0.5181], ["N", 0.6667, 0.8333, 0.5181], ["N", 0.5, 0.0, 0.5181], ["N", 0.6667, 0.3333, 0.5181], ["N", 0.8333, 0.6667, 0.5181], ["N", 0.8333, 0.1667, 0.5181], ["Ga", 0.0, 0.5, 0.4772], ["Ga", 0.1667, 0.8333, 0.4772], ["Ga", 0.0, 0.0, 0.4772], ["Ga", 0.1667, 0.3333, 0.4772], ["Ga", 0.3333, 0.6667, 0.4772], ["Ga", 0.3333, 0.1667, 0.4772], ["Ga", 0.5, 0.5, 0.4772], ["Ga", 0.6667, 0.8333, 0.4772], ["Ga", 0.5, 0.0, 0.4772], ["Ga", 0.6667, 0.3333, 0.4772], ["Ga", 0.8333, 0.6667, 0.4772], ["Ga", 0.8333, 0.1667, 0.4772], ["N", 0.1667, 0.6667, 0.4638], ["N", 0.3333, 1.0, 0.4638], ["N", 0.1667, 0.1667, 0.4638], ["N", 0.3333, 0.5, 0.4638], ["N", 0.5, 0.8333, 0.4638], ["N", 0.5, 0.3333, 0.4638], ["N", 0.6667, 0.6667, 0.4638], ["N", 0.8333, 1.0, 0.4638], ["N", 0.6667, 0.1667, 0.4638], ["N", 0.8333, 0.5, 0.4638], ["N", 0.0, 0.8333, 0.4638], ["N", 1.0, 0.3333, 0.4638], ["Ga", 0.1667, 0.6667, 0.423], ["Ga", 0.3333, 1.0, 0.423], ["Ga", 0.1667, 0.1667, 0.423], ["Ga", 0.3333, 0.5, 0.423], ["Ga", 0.5, 0.8333, 0.423], ["Ga", 0.5, 0.3333, 0.423], ["Ga", 0.6667, 0.6667, 0.423], ["Ga", 0.8333, 1.0, 0.423], ["Ga", 0.6667, 0.1667, 0.423], ["Ga", 0.8333, 0.5, 0.423], ["Ga", 0.0, 0.8333, 0.423], ["Ga", 1.0, 0.3333, 0.423], ["N", 0.0, 0.5, 0.4096], ["N", 0.1667, 0.8333, 0.4096], ["N", 0.0, 0.0, 0.4096], ["N", 0.1667, 0.3333, 0.4096], ["N", 0.3333, 0.6667, 0.4096], ["N", 0.3333, 0.1667, 0.4096], ["N", 0.5, 0.5, 0.4096], ["N", 0.6667, 0.8333, 0.4096], ["N", 0.5, 0.0, 0.4096], ["N", 0.6667, 0.3333, 0.4096], ["N", 0.8333, 0.6667, 0.4096], ["N", 0.8333, 0.1667, 0.4096], ["Ga", 0.0, 0.5, 0.3688], ["Ga", 0.1667, 0.8333, 0.3688], ["Ga", 0.0, 0.0, 0.3688], ["Ga", 0.1667, 0.3333, 0.3688], ["Ga", 0.3333, 0.6667, 0.3688], ["Ga", 0.3333, 0.1667, 0.3688], ["Ga", 0.5, 0.5, 0.3688], ["Ga", 0.6667, 0.8333, 0.3688], ["Ga", 0.5, 0.0, 0.3688], ["Ga", 0.6667, 0.3333, 0.3688], ["Ga", 0.8333, 0.6667, 0.3688], ["Ga", 0.8333, 0.1667, 0.3688], ["N", 0.1667, 0.6667, 0.3554], ["N", 0.3333, 1.0, 0.3554], ["N", 0.1667, 0.1667, 0.3554], ["N", 0.3333, 0.5, 0.3554], ["N", 0.5, 0.8333, 0.3554], ["N", 0.5, 0.3333, 0.3554], ["N", 0.6667, 0.6667, 0.3554], ["N", 0.8333, 1.0, 0.3554], ["N", 0.6667, 0.1667, 0.3554], ["N", 0.8333, 0.5, 0.3554], ["N", 0.0, 0.8333, 0.3554], ["N", 1.0, 0.3333, 0.3554], ["H", 0.3333, 1.0, 0.3341], ["H", 0.1667, 0.1667, 0.3341], ["H", 0.3333, 0.5, 0.3341], ["H", 0.5, 0.8333, 0.3341], ["H", 0.6667, 0.6667, 0.3341], ["H", 0.6667, 0.1667, 0.3341], ["H", 0.8333, 0.5, 0.3341], ["H", 0.0, 0.8333, 0.3341], ["H", 1.0, 0.3333, 0.3341], ["Ga", 0.0071, 0.5029, 0.9985], ["Ga", 0.1692, 0.8302, 0.0002], ["Ga", 0.9996, 0.9981, 0.0003], ["Ga", 0.169, 0.3306, 0.9996], ["Ga", 0.3345, 0.6659, 0.0003], ["Ga", 0.3314, 0.1617, 0.0015], ["Ga", 0.498, 0.4977, 0.0015], ["Ga", 0.6661, 0.8328, 0.0004], ["Ga", 0.5007, 0.0009, 0.0008], ["Ga", 0.6676, 0.3345, 0.0014], ["Ga", 0.8338, 0.6653, 0.9989], ["Ga", 0.8305, 0.1651, 0.9993], ["N", 0.1688, 0.6661, 0.0143], ["N", 0.3335, 0.997, 0.0143], ["N", 0.1655, 0.1637, 0.0142], ["N", 0.3318, 0.4978, 0.0136], ["N", 0.5011, 0.8345, 0.0133], ["N", 0.4986, 0.3307, 0.0135], ["N", 0.6677, 0.6658, 0.0139], ["N", 0.8337, 0.0002, 0.0127], ["N", 0.6669, 0.1672, 0.0141], ["N", 0.838, 0.501, 0.0124], ["N", 0.0011, 0.8315, 0.0123], ["N", 0.0006, 0.3314, 0.0116], ["Ga", 0.1669, 0.6666, 0.0543], ["Ga", 0.3333, 0.9992, 0.0545], ["Ga", 0.1664, 0.1665, 0.0544], ["Ga", 0.3327, 0.4997, 0.0542], ["Ga", 0.5, 0.8335, 0.0541], ["Ga", 0.4997, 0.3329, 0.0544], ["Ga", 0.6673, 0.6669, 0.0543], ["Ga", 0.8334, 0.0003, 0.0539], ["Ga", 0.6667, 0.1665, 0.0544], ["Ga", 0.8349, 0.5009, 0.0537], ["Ga", 0.0002, 0.8329, 0.0537], ["Ga", 0.0002, 0.3333, 0.0533], ["N", 0.0, 0.5, 0.0676], ["N", 0.1667, 0.8333, 0.0676], ["N", 0.0, 0.0, 0.0676], ["N", 0.1667, 0.3333, 0.0676], ["N", 0.3333, 0.6667, 0.0676], ["N", 0.3333, 0.1667, 0.0676], ["N", 0.5, 0.5, 0.0676], ["N", 0.6667, 0.8333, 0.0676], ["N", 0.5, 0.0, 0.0676], ["N", 0.6667, 0.3333, 0.0676], ["N", 0.8333, 0.6667, 0.0676], ["N", 0.8333, 0.1667, 0.0676], ["Ga", 0.0, 0.5, 0.1084], ["Ga", 0.1667, 0.8333, 0.1084], ["Ga", 0.0, 0.0, 0.1084], ["Ga", 0.1667, 0.3333, 0.1084], ["Ga", 0.3333, 0.6667, 0.1084], ["Ga", 0.3333, 0.1667, 0.1084], ["Ga", 0.5, 0.5, 0.1084], ["Ga", 0.6667, 0.8333, 0.1084], ["Ga", 0.5, 0.0, 0.1084], ["Ga", 0.6667, 0.3333, 0.1084], ["Ga", 0.8333, 0.6667, 0.1084], ["Ga", 0.8333, 0.1667, 0.1084], ["N", 0.1667, 0.6667, 0.1218], ["N", 0.3333, 1.0, 0.1218], ["N", 0.1667, 0.1667, 0.1218], ["N", 0.3333, 0.5, 0.1218], ["N", 0.5, 0.8333, 0.1218], ["N", 0.5, 0.3333, 0.1218], ["N", 0.6667, 0.6667, 0.1218], ["N", 0.8333, 1.0, 0.1218], ["N", 0.6667, 0.1667, 0.1218], ["N", 0.8333, 0.5, 0.1218], ["N", 0.0, 0.8333, 0.1218], ["N", 1.0, 0.3333, 0.1218], ["Ga", 0.1667, 0.6667, 0.1626], ["Ga", 0.3333, 1.0, 0.1626], ["Ga", 0.1667, 0.1667, 0.1626], ["Ga", 0.3333, 0.5, 0.1626], ["Ga", 0.5, 0.8333, 0.1626], ["Ga", 0.5, 0.3333, 0.1626], ["Ga", 0.6667, 0.6667, 0.1626], ["Ga", 0.8333, 1.0, 0.1626], ["Ga", 0.6667, 0.1667, 0.1626], ["Ga", 0.8333, 0.5, 0.1626], ["Ga", 0.0, 0.8333, 0.1626], ["Ga", 1.0, 0.3333, 0.1626], ["N", 0.0, 0.5, 0.176], ["N", 0.1667, 0.8333, 0.176], ["N", 0.0, 0.0, 0.176], ["N", 0.1667, 0.3333, 0.176], ["N", 0.3333, 0.6667, 0.176], ["N", 0.3333, 0.1667, 0.176], ["N", 0.5, 0.5, 0.176], ["N", 0.6667, 0.8333, 0.176], ["N", 0.5, 0.0, 0.176], ["N", 0.6667, 0.3333, 0.176], ["N", 0.8333, 0.6667, 0.176], ["N", 0.8333, 0.1667, 0.176], ["Ga", 0.0, 0.5, 0.2168], ["Ga", 0.1667, 0.8333, 0.2168], ["Ga", 0.0, 0.0, 0.2168], ["Ga", 0.1667, 0.3333, 0.2168], ["Ga", 0.3333, 0.6667, 0.2168], ["Ga", 0.3333, 0.1667, 0.2168], ["Ga", 0.5, 0.5, 0.2168], ["Ga", 0.6667, 0.8333, 0.2168], ["Ga", 0.5, 0.0, 0.2168], ["Ga", 0.6667, 0.3333, 0.2168], ["Ga", 0.8333, 0.6667, 0.2168], ["Ga", 0.8333, 0.1667, 0.2168], ["N", 0.1667, 0.6667, 0.2302], ["N", 0.3333, 1.0, 0.2302], ["N", 0.1667, 0.1667, 0.2302], ["N", 0.3333, 0.5, 0.2302], ["N", 0.5, 0.8333, 0.2302], ["N", 0.5, 0.3333, 0.2302], ["N", 0.6667, 0.6667, 0.2302], ["N", 0.8333, 1.0, 0.2302], ["N", 0.6667, 0.1667, 0.2302], ["N", 0.8333, 0.5, 0.2302], ["N", 0.0, 0.8333, 0.2302], ["N", 1.0, 0.3333, 0.2302], ["H", 0.3333, 1.0, 0.2515], ["H", 0.1667, 0.1667, 0.2515], ["H", 0.3333, 0.5, 0.2515], ["H", 0.5, 0.8333, 0.2515], ["H", 0.6667, 0.6667, 0.2515], ["H", 0.6667, 0.1667, 0.2515], ["H", 0.8333, 0.5, 0.2515], ["H", 0.0, 0.8333, 0.2515], ["H", 1.0, 0.3333, 0.2515], ["O", 0.6283, 0.9489, 0.7555], ["O", 0.304, 0.125, 0.9635], ["O", 0.0133, 0.411, 0.7163], ["Nb", 0.0043, 0.3384, 0.6451], ["O", 0.7898, 0.3017, 0.9109], ["O", 0.8767, 0.4991, 0.8578], ["O", 0.3589, 0.1643, 0.6232], ["O", 0.6669, 0.3313, 0.9625], ["O", 0.8264, 0.7107, 0.6246], ["O", 0.2428, 0.3696, 0.7384], ["O", 0.6622, 0.9398, 0.8391], ["Nb", 0.8788, 0.996, 0.697], ["O", 0.8134, 0.3247, 0.6747], ["O", 0.5649, 0.6847, 0.6794], ["Y", 0.1982, 0.9495, 0.7203], ["O", 0.3082, 0.8715, 0.7507], ["Nb", 0.5958, 0.5459, 0.7989], ["Nb", 0.4224, 0.5459, 0.8885], ["O", 0.5262, 0.536, 0.6254], ["O", 0.021, 0.8503, 0.7513], ["O", 0.1861, 0.8531, 0.6258], ["O", 0.6681, 0.3642, 0.6228], ["Nb", 0.516, 0.7461, 0.8233], ["O", 0.3352, 0.6661, 0.9624], ["Y", 0.6395, 0.3603, 0.664], ["Nb", 0.1347, 0.2358, 0.8691], ["O", 0.5939, 0.4554, 0.8297], ["O", 0.9932, 0.3187, 0.7707], ["O", 0.1961, 0.826, 0.9619], ["Nb", 0.6527, 0.6599, 0.946], ["O", 0.302, 0.5609, 0.9124], ["O", 0.4975, 0.3992, 0.7715], ["Nb", 0.7818, 0.1108, 0.7645], ["O", 0.5261, 0.5973, 0.7342], ["O", 0.6936, 0.0223, 0.6954], ["Y", 0.6521, 0.0118, 0.6503], ["O", 0.8018, 0.6015, 0.7333], ["O", 0.3324, 0.174, 0.7324], ["Nb", 0.2464, 0.7515, 0.7802], ["O", 0.0921, 0.1752, 0.9072], ["Nb", 0.8462, 0.2489, 0.7067], ["O", 0.8948, 0.1159, 0.7315], ["Y", 0.528, 0.8066, 0.7171], ["O", 0.9908, 0.1331, 0.8446], ["O", 0.4295, 0.5606, 0.8113], ["O", 0.7899, 0.1571, 0.9614], ["Nb", 0.3593, 0.0247, 0.644], ["O", 0.8154, 0.2414, 0.8535], ["O", 0.8305, 0.1708, 0.6254], ["O", 0.635, 0.8257, 0.6231], ["O", 0.0083, 0.0077, 0.961], ["O", 0.8122, 0.664, 0.9604], ["Nb", 0.8112, 0.1025, 0.8279], ["O", 0.6595, 0.8151, 0.962], ["O", 0.1417, 0.4974, 0.6661], ["Nb", 0.1291, 0.4488, 0.75], ["O", 0.4028, 0.8097, 0.807], ["O", 0.1306, 0.3223, 0.6233], ["O", 0.3044, 0.8254, 0.9165], ["O", 0.5359, 0.4103, 0.7046], ["Nb", 0.1561, 0.1448, 0.9419], ["Nb", 0.6579, 0.6903, 0.6457], ["Nb", 0.2207, 0.6634, 0.6882], ["O", 0.8133, 0.895, 0.6634], ["O", 0.5002, 0.0273, 0.962], ["O", 0.7344, 0.187, 0.8011], ["O", 0.1097, 0.7397, 0.6947], ["O", 0.2474, 0.5794, 0.7774], ["O", 0.608, 0.6436, 0.9082], ["O", 0.7409, 0.6026, 0.6735], ["Nb", 0.4167, 0.2028, 0.8859], ["O", 0.5086, 0.508, 0.9632], ["Nb", 0.6751, 0.2017, 0.9408], ["O", 0.0369, 0.0107, 0.6243], ["Nb", 0.9442, 0.6754, 0.7641], ["O", 0.5298, 0.1255, 0.6641], ["O", 0.0554, 0.561, 0.9066], ["Nb", 0.677, 0.624, 0.7109], ["O", 0.7435, 0.2339, 0.7388], ["O", 0.0954, 0.7496, 0.7965], ["O", 0.2471, 0.0574, 0.9152], ["O", 0.5021, 0.1265, 0.9156], ["Nb", 0.4086, 0.3606, 0.7361], ["Nb", 0.1978, 0.6406, 0.9362], ["O", 0.064, 0.3634, 0.8749], ["O", 0.7513, 0.8253, 0.7178], ["Nb", 0.3332, 0.9771, 0.9378], ["O", 0.4748, 0.9631, 0.6214], ["O", 0.8618, 0.0525, 0.7935], ["O", 0.2543, 0.1522, 0.8646], ["O", 0.9774, 0.461, 0.6229], ["O", 0.0516, 0.5292, 0.9612], ["O", 0.2905, 0.635, 0.721], ["O", 0.5427, 0.226, 0.8599], ["O", 0.0595, 0.6044, 0.7534], ["O", 0.3932, 0.8145, 0.6781], ["O", 0.7862, 0.5801, 0.7899], ["Y", 0.7165, 0.345, 0.8298], ["Y", 0.0164, 0.8657, 0.653], ["O", 0.2449, 0.9967, 0.674], ["O", 0.029, 0.9697, 0.6979], ["O", 0.6703, 0.7486, 0.805], ["O", 0.1867, 0.3008, 0.9618], ["O", 0.3038, 0.4106, 0.8622], ["Nb", 0.9297, 0.4124, 0.8829], ["O", 0.4798, 0.6891, 0.8624], ["O", 0.9526, 0.1898, 0.6781], ["O", 0.4476, 0.3706, 0.8996]]}, "definitions": "The barrier for holes is the channel's valence edge less the insulator's, and that for electrons is the insulator's conduction edge less the channel's. By our own rule, the glass's valence edge passes over one filled level for every 20 anions, which in oxides usually puts it 0.2 to 0.7 eV under the highest, and with nitrogen can put it further. Its conduction edge passes over up to as many empty levels that are spread over fewer than ten atoms.", "run_times": ["r²SCAN and HSE06 on the channel's crystal (4 atoms): 11 s on 16 vCPUs (Intel Xeon).", "melt, quench and vibrations of the glass with PET-MAD, 6 runs (99 atoms): 2,454 to 2,585 s each on 4 vCPUs (AMD EPYC).", "r²SCAN relaxation of the glass in the DFT code, 6 runs (99 atoms): 217 to 1,347 s each on 16 vCPUs (AMD EPYC, Intel Xeon).", "levels of the glass in the DFT code, once with HSE06 and twice with dielectric-dependent PBE0, 6 runs (99 atoms): 314 to 1,065 s each on 16 vCPUs (AMD EPYC, Intel Xeon).", "melt and quench of the insulator on the channel with PET-MAD, 10 runs (276 atoms): 580 to 2,749 s each on 16 vCPUs (AMD EPYC, Intel Xeon).", "r²SCAN relaxation of the stack in the DFT code, 10 runs (366 atoms): 575 to 932 s each on 16 vCPUs (Intel Xeon)."]}